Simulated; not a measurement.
{"material": "amorphous SiO₂/largely crystalline HfO₂ with an oxide layer of 50% Ca and 50% Nb, at 3.6×10¹⁴ cations/cm²", "family": "thinner and thicker dipole layers between amorphous silica and largely crystalline hafnia", "design": {"dopant": "Ca", "codopant": "Nb", "share": 50, "cations": 4}, "added_cations_1e14_per_cm2": {"Ca": 1.81, "Nb": 1.81}, "method": "Learned potentials made this structure. NEP89 quenched the two films, and PET-MAD relaxed them, and then, with every mass set to 25 u, melted the middle of the stack at 5000 K, held it at 3200 K for 4.5 ps, cooled it to 1400 K in 9 ps and then to 100 K, and relaxed it. r²SCAN at 500 eV (PAW, Γ point, dipole correction) then relaxed it for up to 12 steps, towards 0.12 eV/Å. Atoms tagged 0 stayed where the potentials put them, and those tagged 2 moved as one body. The undoped stacks' and crystalline oxides' values were calculated beforehand in the DFT code, with the same PAW files. A threshold shift is the vacuum step of a blank, which is the same stack with a layer of HfO₂, less this stack's. The blank's layer has as many cations as this one. What HSE06 adds to the blank is taken from a blank with eight. No cell was tested for whether bonds still join the silica to the hafnia.", "check_against_measurements": "At this dose the method failed its check. With La, Al and Y, mean shifts from the blank were 0.165 V off, where predicting no shift gives 0.166, though the three came out in the measured order. From the stack with no layer, which wasn't the check's zero, they were 0.05 V off. The measured values were interpolated or scaled from other doses, and the other elements and quantities are unchecked at this one. No measured shift was compared for Ca. No measured shift was compared for Nb.", "limits": "There is no silicon channel, gate metal or fixed charge, and the layer was put at the interface by hand. The potentials have no explicit long-range electrostatics. PET-MAD's energies favour large dipoles more than r²SCAN's do, so it probably exaggerates differences between layers. The slab's free faces can set its gap. The melt's height is fixed by an assumed volume for each oxide, which the added thickness mostly repeats.", "note": "This is one small glass. Its step scatters from glass to glass by 0.6 to 1.2 V, depending on the layer, so only the mean of many is a prediction. A state's shares are as the DFT code divides it among the atoms, and another division would give other shares.", "zero_of_the_shifts": "The blank only adds HfO₂ to HfO₂, which should shift nothing, yet its vacuum step lies 0.21 ± 0.05 V from that of the stack with no layer, for an unknown cause. So the zero of these shifts is unsure by about that much, and those from the blank were mostly more negative than the measured ones.", "threshold_shift_of_all_cells_V": {"mean": -0.224, "standard_error": 0.067, "cells": 128, "mean_from_the_stack_with_no_layer": -0.011}, "r2SCAN": {"vacuum_step_hafnia_less_silica_eV": -0.842, "slab_gap_eV": 3.849, "highest_filled_state_shares": {"Si": 0.0, "O": 0.94, "Hf": 0.04, "Ca": 0.01, "Nb": 0.0}, "lowest_empty_state_shares": {"Si": 0.0, "O": 0.31, "Hf": 0.09, "Ca": 0.0, "Nb": 0.59}, "threshold_shift_V": -1.022, "largest_force_left_eV_per_angstrom": 0.09, "dopants": {"Ca": {"effective_coordination_number": 4.66, "oxygen_bond_angstrom": 2.379, "share_of_its_oxygens_on_Si": 0.33, "share_of_its_oxygens_on_Hf": 0.56}, "Nb": {"effective_coordination_number": 4.12, "oxygen_bond_angstrom": 1.885, "share_of_its_oxygens_on_Si": 0.0, "share_of_its_oxygens_on_Hf": 0.78}}, "Si_O_Si_bridges": 44, "oxygens_on_one_Si": 8, "O_O_bonds": 0}, "structure_from_the_learned_potentials": {"cell_angstrom": [10.5, 10.5, 28.0], "elements": "Si O Si O O O O O O Si O O O O Si Si O Si O Si O O O O Si O Si Si O O Si O O Si Si Si O O O Si O Si O O O Si Si Si Si O O O O O O O O O O O Si Si O O Si O O Si O O O O Hf O O O O O O O O O O O Hf Hf Hf O Hf O O O O O Hf Hf O O Hf O Hf O O O Hf O O O O Hf Hf O O Hf O O O O Hf Hf O O Hf Hf O O Hf O O Hf O O O Hf Hf O O O Hf O Hf O Hf O O O Ca Ca Nb Nb O O O O O", "tags": "11101010110010101110000110000110000010011010110111100110111000100001110011112122211211121222111221212222121122212221211121121112211112211221222211111111111", "positions_angstrom": [[6.235, 9.73, 10.855], [9.664, 9.974, 12.435], [2.55, 8.75, 11.503], [9.895, 1.526, 6.226], [6.21, 2.596, 12.297], [2.95, 8.216, 5.504], [3.806, 8.362, 12.384], [3.954, 6.67, 8.928], [8.697, 1.906, 12.072], [9.97, 0.937, 11.906], [7.539, 0.433, 5.457], [5.524, 9.154, 5.428], [1.412, 7.605, 11.739], [8.316, 4.594, 7.869], [6.488, 6.494, 15.153], [4.426, 3.384, 8.751], [5.253, 0.533, 10.904], [7.246, 4.44, 9.058], [10.342, 0.944, 10.306], [0.412, 2.685, 6.768], [1.203, 8.597, 7.415], [1.874, 0.763, 8.393], [1.94, 2.366, 6.352], [7.47, 5.738, 10.044], [8.367, 5.87, 11.398], [10.326, 4.081, 6.204], [7.068, 9.426, 5.899], [8.041, 10.284, 8.498], [0.317, 2.795, 8.397], [5.531, 8.545, 10.013], [2.183, 1.369, 11.892], [9.375, 7.399, 7.449], [2.1, 6.208, 6.998], [9.219, 7.242, 5.831], [4.06, 9.236, 6.158], [2.875, 1.327, 7.203], [2.018, 2.194, 10.501], [3.12, 4.274, 8.423], [8.546, 5.795, 5.506], [7.646, 3.033, 11.665], [8.092, 7.137, 12.304], [1.636, 7.568, 6.225], [6.554, 9.286, 12.377], [5.764, 4.244, 8.398], [7.545, 3.181, 10.055], [4.925, 2.0, 11.51], [8.265, 1.59, 6.334], [4.206, 8.241, 9.15], [0.591, 6.846, 10.569], [4.58, 3.016, 10.313], [7.593, 10.134, 10.037], [0.289, 7.352, 5.299], [3.415, 0.221, 6.159], [9.992, 5.825, 11.171], [2.906, 8.796, 9.925], [9.588, 9.929, 8.162], [0.873, 9.841, 15.619], [7.018, 8.021, 14.81], [5.124, 6.58, 14.29], [7.849, 1.303, 7.913], [10.303, 8.498, 8.212], [2.657, 5.803, 8.472], [1.512, 5.965, 9.59], [7.112, 9.356, 7.531], [8.732, 4.411, 6.325], [4.313, 8.902, 7.709], [8.168, 8.371, 5.297], [0.958, 1.673, 9.379], [2.111, 10.266, 11.819], [10.376, 8.032, 9.741], [4.19, 2.051, 7.849], [7.878, 3.098, 5.832], [2.29, 7.346, 18.534], [0.426, 8.319, 18.213], [0.673, 5.905, 19.051], [7.727, 8.304, 18.984], [0.686, 4.291, 22.702], [7.592, 5.346, 15.025], [4.188, 4.291, 22.702], [0.687, 9.54, 22.702], [9.439, 1.882, 20.693], [4.233, 1.052, 18.922], [7.779, 10.459, 14.446], [7.687, 9.539, 22.702], [5.942, 7.126, 18.594], [4.209, 10.276, 16.939], [7.377, 4.521, 17.083], [4.189, 9.54, 22.702], [0.963, 4.704, 17.111], [5.938, 9.857, 20.882], [5.936, 1.884, 20.693], [9.439, 9.856, 20.882], [0.359, 2.738, 17.516], [2.811, 1.241, 16.704], [5.153, 8.519, 13.779], [2.437, 8.389, 22.273], [4.184, 7.099, 22.64], [8.949, 8.307, 16.791], [9.438, 3.14, 22.275], [4.331, 9.684, 15.059], [4.188, 5.724, 21.172], [7.69, 4.29, 22.703], [7.69, 7.098, 22.643], [4.189, 1.85, 22.649], [9.344, 7.007, 18.532], [2.437, 4.609, 20.884], [1.625, 6.768, 16.6], [8.983, 0.67, 16.856], [9.438, 4.604, 20.88], [5.938, 3.139, 22.276], [9.438, 8.389, 22.273], [1.018, 4.195, 15.255], [0.688, 7.098, 22.646], [4.189, 0.478, 21.177], [2.432, 7.135, 20.689], [4.117, 6.39, 18.995], [0.688, 1.849, 22.648], [9.968, 7.65, 14.461], [8.511, 8.728, 13.488], [2.345, 2.031, 18.471], [2.44, 1.887, 20.694], [7.718, 0.551, 19.076], [9.525, 1.691, 18.566], [2.438, 3.141, 22.277], [0.766, 0.781, 19.11], [9.424, 5.433, 17.099], [6.098, 2.056, 18.557], [5.939, 4.607, 20.884], [5.939, 7.133, 20.69], [7.55, 9.652, 17.534], [7.561, 5.79, 18.968], [7.025, 2.952, 15.757], [5.663, 3.787, 17.902], [7.689, 0.474, 21.175], [0.687, 5.726, 21.172], [9.483, 2.465, 14.631], [6.172, 6.265, 16.758], [7.688, 1.848, 22.644], [0.689, 0.477, 21.176], [6.146, 0.724, 16.988], [7.69, 5.724, 21.173], [9.441, 7.132, 20.69], [5.938, 8.39, 22.272], [2.439, 9.861, 20.885], [0.787, 1.647, 12.721], [2.547, 3.917, 18.058], [9.659, 4.938, 14.279], [1.09, 1.839, 15.263], [8.119, 1.544, 15.353], [0.32, 8.25, 16.111], [8.149, 4.47, 12.266], [8.052, 3.038, 18.359], [5.714, 8.796, 17.504], [3.111, 8.979, 17.934], [3.61, 1.86, 12.492]]}, "structure_after_r2SCAN": {"cell_angstrom": [10.5, 10.5, 28.0], "elements": "Si O Si O O O O O O Si O O O O Si Si O Si O Si O O O O Si O Si Si O O Si O O Si Si Si O O O Si O Si O O O Si Si Si Si O O O O O O O O O O O Si Si O O Si O O Si O O O O Hf O O O O O O O O O O O Hf Hf Hf O Hf O O O O O Hf Hf O O Hf O Hf O O O Hf O O O O Hf Hf O O Hf O O O O Hf Hf O O Hf Hf O O Hf O O Hf O O O Hf Hf O O O Hf O Hf O Hf O O O Ca Ca Nb Nb O O O O O", "tags": "11101010110010101110000110000110000010011010110111100110111000100001110011112122211211121222111221212222121122212221211121121112211112211221222211111111111", "positions_angstrom": [[6.22, 9.745, 10.859], [9.607, 10.066, 12.502], [2.53, 8.784, 11.505], [9.895, 1.526, 6.226], [6.202, 2.612, 12.295], [2.95, 8.216, 5.504], [3.778, 8.479, 12.428], [3.954, 6.67, 8.928], [8.725, 2.017, 12.083], [9.964, 1.006, 11.935], [7.539, 0.433, 5.457], [5.524, 9.154, 5.428], [1.414, 7.615, 11.735], [8.316, 4.594, 7.869], [6.342, 6.66, 15.267], [4.426, 3.384, 8.751], [5.247, 0.554, 10.87], [7.241, 4.476, 9.06], [10.333, 0.972, 10.329], [0.412, 2.685, 6.768], [1.203, 8.597, 7.415], [1.874, 0.763, 8.393], [1.94, 2.366, 6.352], [7.455, 5.79, 10.034], [8.344, 5.937, 11.4], [10.326, 4.081, 6.204], [7.068, 9.426, 5.899], [8.041, 10.284, 8.498], [0.317, 2.795, 8.397], [5.524, 8.546, 10.026], [2.17, 1.394, 11.895], [9.375, 7.399, 7.449], [2.1, 6.208, 6.998], [9.219, 7.242, 5.831], [4.06, 9.236, 6.158], [2.875, 1.327, 7.203], [2.009, 2.219, 10.502], [3.12, 4.274, 8.423], [8.546, 5.795, 5.506], [7.631, 3.098, 11.678], [8.102, 7.213, 12.311], [1.636, 7.568, 6.225], [6.5, 9.338, 12.402], [5.764, 4.244, 8.398], [7.54, 3.23, 10.069], [4.921, 2.01, 11.501], [8.265, 1.59, 6.334], [4.204, 8.242, 9.155], [0.587, 6.855, 10.568], [4.569, 3.031, 10.315], [7.587, 10.126, 10.039], [0.289, 7.352, 5.299], [3.415, 0.221, 6.159], [9.963, 5.854, 11.156], [2.908, 8.8, 9.931], [9.588, 9.929, 8.162], [0.706, 9.998, 15.734], [6.925, 8.148, 14.851], [4.941, 6.79, 14.47], [7.849, 1.303, 7.913], [10.303, 8.498, 8.212], [2.657, 5.803, 8.472], [1.505, 5.971, 9.586], [7.112, 9.356, 7.531], [8.732, 4.411, 6.325], [4.313, 8.902, 7.709], [8.168, 8.371, 5.297], [0.956, 1.677, 9.386], [2.042, 10.296, 11.78], [10.382, 8.048, 9.741], [4.19, 2.051, 7.849], [7.878, 3.098, 5.832], [2.132, 7.529, 18.666], [0.262, 8.494, 18.33], [0.497, 6.09, 19.18], [7.563, 8.487, 19.123], [0.51, 4.496, 22.834], [7.412, 5.485, 15.111], [4.012, 4.496, 22.834], [0.511, 9.745, 22.835], [9.263, 2.087, 20.825], [4.067, 1.23, 19.041], [7.653, 10.581, 14.489], [7.511, 9.744, 22.834], [5.78, 7.3, 18.725], [4.064, 10.447, 17.048], [7.226, 4.679, 17.196], [4.013, 9.745, 22.835], [0.795, 4.878, 17.24], [5.762, 10.062, 21.015], [5.76, 2.089, 20.825], [9.263, 10.062, 21.014], [0.185, 2.903, 17.622], [2.66, 1.405, 16.818], [5.057, 8.698, 13.876], [2.261, 8.594, 22.406], [4.008, 7.304, 22.772], [8.776, 8.469, 16.921], [9.262, 3.345, 22.407], [4.225, 9.862, 15.157], [4.012, 5.93, 21.304], [7.514, 4.495, 22.835], [7.514, 7.303, 22.775], [4.013, 2.055, 22.782], [9.175, 7.183, 18.662], [2.261, 4.814, 21.016], [1.476, 6.929, 16.737], [8.817, 0.823, 16.982], [9.263, 4.809, 21.012], [5.762, 3.344, 22.408], [9.263, 8.594, 22.406], [0.847, 4.368, 15.383], [0.512, 7.303, 22.779], [4.013, 0.683, 21.309], [2.256, 7.34, 20.821], [3.953, 6.572, 19.122], [0.513, 2.054, 22.781], [9.821, 7.788, 14.59], [8.42, 8.829, 13.525], [2.171, 2.188, 18.592], [2.264, 2.092, 20.827], [7.549, 0.737, 19.205], [9.352, 1.869, 18.687], [2.262, 3.346, 22.41], [0.586, 0.965, 19.242], [9.262, 5.608, 17.226], [5.934, 2.225, 18.681], [5.763, 4.812, 21.017], [5.763, 7.338, 20.823], [7.387, 9.818, 17.677], [7.394, 5.975, 19.102], [6.975, 3.093, 15.866], [5.51, 3.946, 17.982], [7.513, 0.68, 21.308], [0.511, 5.932, 21.305], [9.386, 2.54, 14.688], [6.075, 6.462, 16.881], [7.512, 2.053, 22.777], [0.513, 0.682, 21.308], [5.992, 0.906, 17.106], [7.514, 5.929, 21.306], [9.265, 7.337, 20.823], [5.762, 8.595, 22.405], [2.263, 10.066, 21.018], [0.79, 1.701, 12.742], [2.363, 4.075, 18.204], [9.495, 5.081, 14.386], [1.009, 2.037, 15.345], [8.013, 1.652, 15.431], [0.161, 8.41, 16.242], [8.078, 4.554, 12.286], [7.888, 3.223, 18.498], [5.554, 8.974, 17.642], [2.95, 9.148, 18.028], [3.612, 1.851, 12.486]]}, "run_times": ["melt and quench of 2 cells with the learned potential PET-MAD, 64 runs (155 atoms): 2,238 to 5,243 s each on 4 vCPUs (AMD EPYC, Intel Xeon).", "r²SCAN relaxation, 128 runs (155 atoms): 98 to 640 s each on 16 vCPUs (AMD EPYC, Intel Xeon).", "HSE06 single point, 4 runs (155 atoms): 400 to 647 s each on 16 vCPUs (AMD EPYC)."]}